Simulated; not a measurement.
{"formula": "TaFe2Pd", "space_group": "P4/mmm", "property": "relaxed structure and formation energy", "method": {"name": "r²SCAN", "program": "dft", "known_error": "On magnetic metals in our tests, it missed measured formation enthalpies by 0.08 eV per atom and volumes by 2% on average. Its competing phases and elements may have used any of our builds. Put on one zero, their energies agreed within 0.13 meV per atom in nine of ten, but about one magnetic run in fifty ended in another state."}, "notes": ["A learned potential took the relaxation's first steps, and DFT finished it. No distortion of lower symmetry was looked for, except any that an order of spins or orbitals brings, so the crystal may be unstable against one.", "The values with spin–orbit coupling rest on a further run, with no atom moved and the spins started along c. All the others leave it out.", "The hull is built from a list of measured and predicted phases of these elements, in the same method. Most of those were relaxed by a learned potential and then loosely by DFT, which in a few left the potential's cell as it was.", "In our tests the cohesive energies of 22 transition metals missed by 0.4 eV per atom on average, and a compound carries its elements' errors in proportion.", "The states at the Fermi level are averaged over about 0.1 eV.", "The formation energy is relative to bcc Ta, ferromagnetic bcc Fe and fcc Pd (ferromagnetic in r²SCAN, unlike the real metal; the moments lower that metal by about 10 meV per Pd atom).", "Our list of phases has no other structure of this formula, so none was compared.", "r²SCAN puts the magnetic metals Cr, Fe and Co too low in energy beside many of their compounds, so one that has been made can seem unstable, most of all where that element is among its competing phases. In our tests, the formation energies of CoSb, Co₂P, Zr₂Co, HfCo₂, FeGe, FeSi and Cr₃Si lay about 0.1 to 0.2 eV per atom above measured ones, but those of Pt's alloys with Cr or Fe (CrPt₃, FePt, FePt₃ and Fe₃Pt) lay about as far below.", "The magnetic orders were compared without spin–orbit coupling, which is strong on Ta, and can change which is lowest.", "r²SCAN can give a metal moments that are too large, or that the real one lacks, and can choose the wrong order."], "structure": {"cell": {"a": 3.834, "c": 3.716}, "sites": [["Ta", "1a", 0, 0, 0], ["Fe", "2e", 0, 0.5, 0.5], ["Pd", "1c", 0.5, 0.5, 0]], "relaxed_in": "r²SCAN", "before_relaxation": {"source": "a calculated one from the Alexandria database", "space_group": "P4/mmm", "cell": {"a": 3.85, "c": 3.704}, "sites": [["Ta", "1a", 0, 0, 0], ["Fe", "2e", 0, 0.5, 0.5], ["Pd", "1c", 0.5, 0.5, 0]]}}, "values": {"formation_energy_eV_per_atom": -0.027, "energy_above_hull_meV_per_atom": 176, "cohesive_energy_eV_per_atom": 5.37, "band_gap_eV": 0.0, "states_at_fermi_level_per_eV_per_atom": 0.46, "unenhanced_sommerfeld_coefficient_mJ_per_K2_per_mol_of_atoms": 1.07, "density_g_per_cm3": 12.13, "volume_Å3_per_atom": 13.65, "magnetic_order": "ferrimagnetic", "kind_of_order_is_decided_in_this_method": true, "net_moment_μB_per_formula_unit": 2.89, "formation_energy_with_spin_orbit_eV_per_atom": -0.031, "band_gap_with_spin_orbit_eV": 0.0, "states_at_fermi_level_with_spin_orbit_per_eV_per_atom": 0.47, "dimensions_of_bonding": 3, "is_polar": false, "nearest_neighbours_Å": {"Fe–Pd": 2.67, "Ta–Fe": 2.67}, "neighbours": {"Ta": "8 Fe at 2.67 Å and 4 Pd at 2.71 Å [cuboctahedron]", "Fe": "4 Ta at 2.67 Å, 4 Pd at 2.67 Å and 4 Fe at 2.71 Å [cuboctahedron]", "Pd": "8 Fe at 2.67 Å and 4 Ta at 2.71 Å [cuboctahedron]"}, "shortest_distances_of_other_pairs_Å": {"Ta–Ta": 3.72, "Pd–Pd": 3.72}, "lowest_mixture_of_other_formulas": [{"formula": "TaFe5", "space_group": "F-43m", "share_of_atoms": 0.5, "formation_energy_eV_per_atom": -0.043, "structure_is_from": "Alexandria"}, {"formula": "TaPd2", "space_group": "Immm", "share_of_atoms": 0.375, "formation_energy_eV_per_atom": -0.456, "structure_is_from": "the Materials Project"}, {"formula": "TaFe2", "space_group": "P6_3/mmc", "share_of_atoms": 0.125, "formation_energy_eV_per_atom": -0.083, "structure_is_from": "the Materials Project"}], "energy_above_that_mixture_meV_per_atom": 176}, "run_times": {"relaxation_and_ground_state": ["The learned potential PET-OMat, first guess at the structure, which DFT may not use (4 atoms): 10 s on 4 vCPUs (AMD EPYC).", "r²SCAN single point, 5 runs (4 atoms, spin-polarised): from 8 s (150 k-points) to 42 s (686 k-points, light settings) on 4 vCPUs (Intel Xeon), summing to 2.0 min.", "r²SCAN relaxation (4 atoms, 686 k-points, spin-polarised, 6 steps): 22 s on 4 vCPUs (Intel Xeon).", "r²SCAN relaxation, 6 runs (spin-polarised): from 12 s (8 atoms, 350 k-points, 2 steps) to 30 s (8 atoms, 350 k-points, 11 steps) on 16 vCPUs (Intel Xeon), summing to 2.0 min.", "r²SCAN single point, 16 runs: from 7 s (4 atoms, 800 k-points, spin-polarised, light settings) to 59 s (16 atoms, 216 k-points, spin-polarised, light settings) on 4 vCPUs (Intel Xeon), summing to 6.8 min.", "r²SCAN single point, 3 runs (spin-polarised): from 23 s (16 atoms, 216 k-points, light settings) to 59 s (16 atoms, 420 k-points) on 16 vCPUs (Intel Xeon), summing to 1.8 min.", "r²SCAN single point with band energies (4 atoms, 3,744 k-points, bands at 322 k-points, spin-polarised): 13 s on 16 vCPUs (Intel Xeon).", "r²SCAN single point with density of states (4 atoms, 2,662 k-points, spin-polarised): 21 s on 4 vCPUs (Intel Xeon).", "r²SCAN+SOC single point with density of states (4 atoms, 2,662 k-points): 27 s on 16 vCPUs (Intel Xeon).", "Together these used 1.8 vCPU-hours."]}}